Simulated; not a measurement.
{"material": "HfO2 with Y on 12.5% of the cation sites and compensating vacancies on 3.12% of the O sites, as a (001) film at -2% biaxial strain", "series": ["HfO2 with 2n Y on cation sites and n anion vacancies, in a cell of 32 formula units, as a (001) film at -2% strain: the number n changes", "Fluorite oxides with 4 Y on cation sites and 2 anion vacancies, in a cell of 32 formula units, as a (001) film at -2% strain: the host changes", "HfO2 with 4 X on cation sites and 2 anion vacancies, in a cell of 32 formula units, as a (001) film at -2% strain: the element X changes", "HfO2 with 4 Y on cation sites and 2 anion vacancies, in a cell of 32 formula units, as a (001) film: the strain changes"], "method": "Plane-wave PAW DFT in our DFT code, with static nuclei, in a neutral periodic cell of 32 formula units, Hf28Y4O62. Structures were searched with the learned potential PET-MAD, which also proposed the steps, and relaxed on r²SCAN+rVV10's forces at the k-point (¼, ¼, ¼). Values in r²SCAN, PBEsol and LDA are each relaxed again in that functional, on its own lattice, and HSE06's are single points on the r²SCAN+rVV10 structures. Energies, gaps and charges are taken on four k-points that include Γ, after a search for lower electronic states, which also tries spin in the main method, and in the others if the gap is narrow. A gap is between the last filled and the first empty level there, a defect's included. The smooth cutoff is centred at 570 eV, or 510 eV in HSE06. The film is a bulk cell with no surfaces, whose plane is held at this strain from the same composition's stress-free polar phase (positive is tensile). It can stretch and shear out of that plane. The polar phase's long axis is a, its polar and spacer layers alternate along b, and its polar axis is c. Space groups are those of the pure oxides. The starting state was tested for a plateau by relaxing its atoms further, towards 0.001 eV/Å, and then its cell if they moved, and any fall of over 0.5 meV per formula unit was kept. The reversed states and any minimum on a route weren't tested so. The cations are in one fixed quasi-random arrangement. Coordinations are Hoppe's effective ones, with their weighted bond lengths. The dopants' and vacancies' sites aren't searched again in the reversed state, so it can differ in energy. Uniform reversal is a climbing elastic band on which the rows of anions along c are held in step, as is the ions' net shift along a and b. The atoms are otherwise free. A barrier is its top over the starting state. That top wasn't tested for a second unstable direction, so a lower way may lie beside it. The polarisation is half the charge that a reversal moves along c, by Berry phases. Those phases, and the images' and the reversed state's energies, are at (¼, ¼, ¼). The steepest slope is the field along c at which the band's own path would run downhill throughout. Nothing is relaxed in a field, so it only estimates the intrinsic coercive field. Real films switch by nuclei and moving walls, at lower fields. The free path holds no atoms, and its barrier depends on the cell's size. It was searched with PET-MAD, on which its way between the saddles rests. The other methods have only the saddle that is highest in the main one.", "known_errors": ["The checks against measurements give mean differences, for r²SCAN+rVV10 unless another method is named. Our marks were set beforehand. A value's is in brackets, and changes between compositions or stresses have to be within 50% of their size, with 80% going the right way.", "The polarisation by the tetragonal route, against spontaneous ones inferred from Y-doped HfO2 films: 12% off on 3 values (mark 20%). This met our marks.", "That polarisation, against √3 times the remanent one of (111) HfO2 films with Ce, Y or Zr: 2.1 times as large on 5 values (mark 20%); the changes are 46% off; 2 of 2 go the right way. This missed our marks. A remanent value counts only the part of a film that is polar and switches.", "The steepest slope of a uniform reversal's energy against its polarisation, on the route where it's least, against the coercive fields along c of (111) HfO2 films with Ce, Y or Zr: 7.7 times as large on 5 values (mark 50%). This missed our marks. Films switch by nuclei and moving walls.", "Barriers have no measured values. Other dopants weren't checked, nor the effects of vacancies or strain.", "VASP's r²SCAN+rVV10 differs by 4% on 22 barriers (of 74 meV per formula unit on average).", "In undoped crystals, on 24 barriers (of 106 meV per formula unit on average), the differences from the RPA are 5% for r²SCAN+rVV10, 7% for r²SCAN, 5% for PBEsol, 9% for LDA and 12% for HSE06.", "The free path is searched twice, the second time harder, and the lower sound one is kept. ", "Our DFT code warns that the Berry phases' mesh is coarse, but 2×2×4 k-points changed 15 polarisations by 0.3% at most.", "Another quasi-random arrangement of the dopants changed 48 uniform barriers by 11% on average, and 37 meV per formula unit at most."], "doubts": ["Some of these results are doubtful; see the notes after them."], "starting_state": {"r²SCAN+rVV10": {"a_b_c_A": [5.139, 4.956, 5.178], "angles_deg": [89.4, 89.9, 90.0], "volume_per_cation_site_A3": 32.97, "by_element": {"Y": {"coordination": 6.8, "bond_A": 2.268, "bader_charge_e": 2.24}, "Hf": {"coordination": 6.6, "bond_A": 2.11, "bader_charge_e": 2.72}, "O": {"coordination": 3.4, "bond_A": 2.123, "bader_charge_e": -1.37}}, "mean_anion_shifts_from_fluorite_A": {"tetragonal_along_a": 0.292, "polar_along_c": 0.243, "antipolar_along_c": 0.241}, "mean_stress_in_the_plane_GPa": -9.4}, "gap_eV": {"r²SCAN+rVV10": 4.36, "HSE06": 5.52}}, "uniform_reversal": {"by the tetragonal structure": {"motion": "The threefold oxygens go back through their fluorite sites, and the same layers end polar.", "barrier_meV_per_formula_unit": {"r²SCAN+rVV10": 41.5, "r²SCAN": 44.2, "PBEsol": 37.7, "HSE06": 37.8}, "polarisation_uC_per_cm2": {"r²SCAN+rVV10": 40.8, "r²SCAN": 40.6, "PBEsol": 41.2}, "steepest_slope_as_a_field_there_and_back_MV_per_cm": {"r²SCAN+rVV10": [8.7, 4.1], "r²SCAN": [9.3, 3.1], "PBEsol": [7.7, 3.9]}, "reversed_state's_energy_meV_per_formula_unit": {"r²SCAN+rVV10": 38.1, "r²SCAN": 38.6, "PBEsol": 34.5}, "r²SCAN+rVV10": {"band": "It began as a straight one by the undistorted tetragonal structure, since a band by way of the relaxed tetragonal minimum was higher.", "anions'_mean_travel_against_the_cations_A": 0.421, "effective_charge_of_an_anion_over_that_travel_e": -2.06, "images": {"charge_switched_uC_per_cm2": [0.0, 4.8, 10.4, 16.6, 23.4, 30.2, 37.0, 44.8, 53.6, 62.9, 71.5, 76.5, 81.7], "energy_meV_per_formula_unit": [0.0, 4.2, 13.7, 23.4, 27.5, 24.8, 19.3, 18.2, 26.0, 36.5, 41.3, 40.0, 38.1], "largest_force_left_eV_per_A": 0.03}}, "top": {"r²SCAN+rVV10": {"a_b_c_A": [5.139, 4.956, 5.156], "angles_deg": [90.6, 89.8, 90.0], "volume_per_cation_site_A3": 32.82, "by_element": {"Y": {"coordination": 7.0, "bond_A": 2.263, "bader_charge_e": 2.24}, "Hf": {"coordination": 6.6, "bond_A": 2.116, "bader_charge_e": 2.72}, "O": {"coordination": 3.4, "bond_A": 2.129, "bader_charge_e": -1.38}}, "mean_anion_shifts_from_fluorite_A": {"tetragonal_along_a": 0.232, "polar_along_c": -0.12, "antipolar_along_c": -0.106}, "mean_stress_in_the_plane_GPa": -9.5}, "gap_eV": {"r²SCAN+rVV10": 4.54, "HSE06": 5.67}}}, "with the layers changing roles": {"motion": "The spacer layers turn polar as the polar ones turn into spacers. Halfway is the Pbcn structure, or the tetragonal one where the antipolar shift vanishes.", "barrier_meV_per_formula_unit": {"r²SCAN+rVV10": 53.2, "r²SCAN": 56.1, "PBEsol": 48.2, "HSE06": 49.9}, "polarisation_uC_per_cm2": {"r²SCAN+rVV10": 46.4, "r²SCAN": 45.7, "PBEsol": 46.4}, "steepest_slope_as_a_field_there_and_back_MV_per_cm": {"r²SCAN+rVV10": [11.8, 4.1], "r²SCAN": [10.2, 4.4], "PBEsol": [11.4, 3.2]}, "reversed_state's_energy_meV_per_formula_unit": {"r²SCAN+rVV10": 40.9, "r²SCAN": 40.8, "PBEsol": 39.1}, "antipolar_shift_near_halfway_A": {"r²SCAN+rVV10": 0.04, "r²SCAN": 0.05, "PBEsol": 0.04}, "r²SCAN+rVV10": {"anions'_mean_travel_against_the_cations_A": 0.48, "effective_charge_of_an_anion_over_that_travel_e": -2.05, "images": {"charge_switched_uC_per_cm2": [0.0, 7.4, 14.6, 21.6, 29.4, 36.8, 44.0, 48.3, 53.2, 61.3, 68.7, 83.1, 92.8], "energy_meV_per_formula_unit": [0.0, 8.9, 23.3, 32.2, 34.3, 32.1, 31.0, 39.1, 48.4, 51.7, 52.9, 46.9, 40.9], "largest_force_left_eV_per_A": 0.04}}, "top": {"r²SCAN+rVV10": {"a_b_c_A": [5.139, 4.956, 5.149], "angles_deg": [90.5, 91.5, 90.0], "volume_per_cation_site_A3": 32.77, "by_element": {"Y": {"coordination": 6.7, "bond_A": 2.253, "bader_charge_e": 2.23}, "Hf": {"coordination": 6.6, "bond_A": 2.119, "bader_charge_e": 2.73}, "O": {"coordination": 3.4, "bond_A": 2.132, "bader_charge_e": -1.38}}, "mean_anion_shifts_from_fluorite_A": {"tetragonal_along_a": 0.23, "polar_along_c": -0.104, "antipolar_along_c": 0.113}, "mean_stress_in_the_plane_GPa": -9.7}, "gap_eV": {"r²SCAN+rVV10": 4.21, "HSE06": 5.34}}}, "across the cation planes": {"motion": "The threefold oxygens go on through a plane of cations, by the Pbcm structure. That moves charge the opposite way to the other two routes.", "barrier_meV_per_formula_unit": {"r²SCAN+rVV10": 195.3, "r²SCAN": 200.7, "PBEsol": 187.3, "LDA": 192.5, "HSE06": 213.2}, "polarisation_uC_per_cm2": {"r²SCAN+rVV10": 71.3, "r²SCAN": 71.3, "PBEsol": 71.2, "LDA": 73.9}, "steepest_slope_as_a_field_there_and_back_MV_per_cm": {"r²SCAN+rVV10": [22.1, 18.3], "r²SCAN": [22.6, 18.6], "PBEsol": [21.9, 18.0], "LDA": [25.5, 18.9]}, "reversed_state's_energy_meV_per_formula_unit": {"r²SCAN+rVV10": 23.1, "r²SCAN": 23.5, "PBEsol": 21.3, "LDA": 21.0}, "r²SCAN+rVV10": {"anions'_mean_travel_against_the_cations_A": 0.767, "effective_charge_of_an_anion_over_that_travel_e": -1.97, "images": {"charge_switched_uC_per_cm2": [0.0, 7.3, 16.4, 27.1, 39.8, 54.1, 70.0, 85.2, 99.6, 112.6, 124.4, 134.5, 142.6], "energy_meV_per_formula_unit": [0.0, 8.4, 43.6, 91.4, 146.0, 183.6, 195.2, 183.3, 148.3, 101.5, 59.4, 31.5, 23.1], "largest_force_left_eV_per_A": 0.07}}, "top": {"r²SCAN+rVV10": {"a_b_c_A": [5.139, 4.956, 5.172], "angles_deg": [88.9, 90.2, 90.0], "volume_per_cation_site_A3": 32.93, "by_element": {"Y": {"coordination": 6.4, "bond_A": 2.27, "bader_charge_e": 2.23}, "Hf": {"coordination": 6.1, "bond_A": 2.096, "bader_charge_e": 2.7}, "O": {"coordination": 3.1, "bond_A": 2.101, "bader_charge_e": -1.36}}, "mean_anion_shifts_from_fluorite_A": {"tetragonal_along_a": 0.342, "polar_along_c": 0.621, "antipolar_along_c": 0.625}, "mean_stress_in_the_plane_GPa": -6.6}, "gap_eV": {"r²SCAN+rVV10": 3.38, "HSE06": 4.46}}}}, "easiest_uniform_route": {"r²SCAN+rVV10": "by the tetragonal structure", "r²SCAN": "by the tetragonal structure", "PBEsol": "by the tetragonal structure", "HSE06": "by the tetragonal structure"}, "lowest_free_path_found": {"search": "PET-MAD relaxed 14 paths, towards 3 reversed states. The one that was kept, by its r²SCAN+rVV10 top, began as the route by the tetragonal structure, taken as a moving front. It has 3 high summits in PET-MAD, of which r²SCAN+rVV10 refined 1.", "barrier_meV_per_formula_unit": {"r²SCAN+rVV10": 38.4, "r²SCAN": 39.6, "PBEsol": 35.0, "HSE06": 35.4}, "r²SCAN+rVV10": {"barrier_eV_per_cell": 1.23, "barrier_over_the_lowest_uniform_one": 0.93, "rows_of_oxygen_at_the_top": {"under a fifth of the way": 0, "on their way": 1, "over four fifths of the way": 7}}, "top": {"r²SCAN+rVV10": {"a_b_c_A": [5.139, 4.956, 5.164], "angles_deg": [90.3, 90.0, 90.0], "volume_per_cation_site_A3": 32.88, "by_element": {"Y": {"coordination": 6.9, "bond_A": 2.26, "bader_charge_e": 2.24}, "Hf": {"coordination": 6.6, "bond_A": 2.115, "bader_charge_e": 2.72}, "O": {"coordination": 3.4, "bond_A": 2.128, "bader_charge_e": -1.37}}, "mean_anion_shifts_from_fluorite_A": {"tetragonal_along_a": 0.248, "polar_along_c": -0.156, "antipolar_along_c": -0.144}, "mean_stress_in_the_plane_GPa": -9.6}, "gap_eV": {"r²SCAN+rVV10": 4.53, "HSE06": 5.67}}}, "changes": {"from": "HfO2 with Y on 12.5% of the cation sites and compensating vacancies on 3.12% of the O sites, as a (001) film at 0% biaxial strain", "the barrier to uniform reversal by the tetragonal structure, in meV per formula unit": {"r²SCAN+rVV10": 1.1, "r²SCAN": 1.3, "PBEsol": 0.7, "HSE06": 0.1, "methods_agree_on_the_sign": "too close to tell among these, but there is no value in LDA"}, "the barrier to uniform reversal with the layers changing roles, in meV per formula unit": {"r²SCAN+rVV10": 3.0, "r²SCAN": 6.2, "PBEsol": 0.9, "HSE06": 2.2, "methods_agree_on_the_sign": "too close to tell among these, but there is no value in LDA"}, "the barrier to uniform reversal across the cation planes, in meV per formula unit": {"r²SCAN+rVV10": 12.2, "r²SCAN": 9.3, "PBEsol": 8.8, "LDA": 12.8, "HSE06": 8.8, "methods_agree_on_the_sign": "yes"}, "the barrier on the lowest free path found, in meV per formula unit": {"r²SCAN+rVV10": 0.8, "r²SCAN": 1.8, "PBEsol": 0.3, "HSE06": 0.6, "methods_agree_on_the_sign": "too close to tell among these, but there is no value in LDA"}, "the polarisation that reverses by the tetragonal structure, in μC/cm²": {"r²SCAN+rVV10": 3.3, "r²SCAN": 3.8, "PBEsol": 3.1, "methods_agree_on_the_sign": "yes among these, but there is no value in LDA"}, "the polarisation that reverses across the cation planes, in μC/cm²": {"r²SCAN+rVV10": 1.3, "r²SCAN": 1.0, "PBEsol": 1.5, "LDA": 3.2, "methods_agree_on_the_sign": "yes"}}, "r²SCAN+rVV10_structure_at_the_top_by_the_tetragonal_structure": {"cell_A": [[10.278, 0.0, 0.0], [0.0, 9.911, 0.0], [0.029, -0.109, 10.311]], "fractional_positions": {"Y": "0.9880 0.0071 0.0228; 0.2526 0.5109 0.2753; 0.4961 0.5023 0.5162; 0.5000 0.7541 0.7675", "Hf": "0.9913 0.0062 0.5272; 0.0124 0.2512 0.2776; 0.0058 0.2546 0.7720; 0.9933 0.5135 0.0270; 0.9884 0.5089 0.5258; 0.0186 0.7510 0.2759; 0.0101 0.7409 0.7795; 0.2374 0.0072 0.2619; 0.2500 0.0000 0.7740; 0.2348 0.2433 0.0039; 0.2395 0.2435 0.5236; 0.2594 0.5078 0.7721; 0.2535 0.7514 0.0221; 0.2381 0.7410 0.5318; 0.4893 0.0093 0.0266; 0.4957 0.0146 0.5359; 0.5137 0.2367 0.2802; 0.5023 0.2507 0.7796; 0.5160 0.5061 0.0060; 0.5155 0.7355 0.2528; 0.7664 0.0121 0.2811; 0.7631 0.0107 0.7743; 0.7341 0.2457 0.0334; 0.7382 0.2473 0.5319; 0.7660 0.5131 0.2759; 0.7591 0.5114 0.7728; 0.7424 0.7582 0.0151; 0.7347 0.7478 0.5193", "O": "0.1357 0.1337 0.1455; 0.1069 0.1143 0.3945; 0.1412 0.1109 0.6441; 0.1124 0.1248 0.8906; 0.1158 0.3784 0.1232; 0.1585 0.3532 0.3822; 0.0836 0.3530 0.6152; 0.1590 0.3614 0.8645; 0.1403 0.6349 0.1433; 0.1117 0.6224 0.4045; 0.1316 0.6079 0.6520; 0.1179 0.6174 0.9004; 0.1116 0.8788 0.1425; 0.1741 0.8666 0.3867; 0.0852 0.8582 0.6299; 0.1520 0.8615 0.8824; 0.3807 0.1503 0.1428; 0.3651 0.0972 0.3984; 0.3903 0.1340 0.6543; 0.3566 0.1230 0.8941; 0.4027 0.3734 0.3626; 0.3393 0.3762 0.6381; 0.3971 0.3714 0.9087; 0.3983 0.6034 0.1369; 0.3717 0.6755 0.3901; 0.3723 0.6295 0.6429; 0.3651 0.6227 0.8980; 0.3606 0.8734 0.1736; 0.3409 0.8906 0.6291; 0.3874 0.8806 0.9105; 0.6347 0.1058 0.1544; 0.6157 0.1180 0.4092; 0.6348 0.1121 0.6542; 0.6025 0.1275 0.9067; 0.5731 0.3537 0.1273; 0.6677 0.3590 0.3739; 0.5952 0.3557 0.6400; 0.6563 0.3740 0.8862; 0.6502 0.6152 0.1384; 0.6215 0.6177 0.3824; 0.6460 0.6167 0.6418; 0.6221 0.6235 0.8918; 0.5817 0.8476 0.0997; 0.6417 0.8677 0.3561; 0.5828 0.8550 0.5996; 0.6566 0.8775 0.8706; 0.8788 0.1516 0.1550; 0.8648 0.1490 0.4017; 0.8897 0.1427 0.6469; 0.8528 0.1507 0.8944; 0.8369 0.4026 0.1130; 0.9199 0.4087 0.3617; 0.8380 0.4002 0.6175; 0.9173 0.4058 0.8651; 0.8974 0.6450 0.1491; 0.8656 0.6482 0.3959; 0.8880 0.6469 0.6454; 0.8661 0.6409 0.8978; 0.8317 0.8957 0.1271; 0.9189 0.9033 0.3658; 0.8268 0.9077 0.6051; 0.9042 0.8925 0.8579"}}, "notes_on_the_results": {"doubts": ["In LDA, the reversed state of the route by the tetragonal structure relaxed to a structure nearer to the tetragonal phase. It ended 0.21 Å rms from the pure tetragonal phase, with 0 atoms over 0.7 Å from its sites, and 16% of the way to the polar phase.", "In LDA, the reversed state of the route with the layers changing roles relaxed to a structure nearer to the tetragonal phase. It ended 0.39 Å rms from the pure tetragonal phase, with 6 atoms over 0.7 Å from its sites, and 21% of the way to the antipolar phase.", "On the route with the layers changing roles, in r²SCAN+rVV10, r²SCAN and PBEsol, an atom ends on another site than its own, as when it fills a vacancy. That hop is part of the route's energies and of the charge that it moves.", "In LDA no saddle was found near the free path's top, so it has no value there."]}, "run_times": ["tighter r²SCAN+rVV10 relaxations of the phases in our DFT code, 6 runs (94 atoms): 55 to 347 s each on 8 vCPUs (AMD EPYC 9755, Intel Xeon).", "one route's r²SCAN+rVV10 relaxations and elastic bands in our DFT code, with starts and steps from PET-MAD, 4 runs (94 atoms): 762 to 1,326 s each on 8 vCPUs (AMD EPYC 9755).", "a search for paths with PET-MAD, and its r²SCAN+rVV10 saddles in our DFT code, 2 runs (94 atoms): 1,281 to 2,394 s each on 16 vCPUs (AMD EPYC 9755, Intel Xeon 6975P-C).", "r²SCAN+rVV10 single points in our DFT code, with a search for lower electronic states and Bader charges (94 atoms): 2,386 s on 8 vCPUs (AMD EPYC 9755).", "the phases, bands and saddle relaxed again in r²SCAN, in our DFT code, with steps from PET-MAD (94 atoms): 2,013 s on 8 vCPUs (AMD EPYC 9755).", "tighter r²SCAN relaxations of the phases in our DFT code (94 atoms): 321 s on 8 vCPUs (AMD EPYC 9755).", "r²SCAN single points in our DFT code, with a search for lower electronic states (94 atoms): 909 s on 8 vCPUs (AMD EPYC 9755).", "the phases, bands and saddle relaxed again in PBEsol, in our DFT code, with steps from PET-MAD (94 atoms): 1,814 s on 8 vCPUs (AMD EPYC 9755).", "tighter PBEsol relaxations of the phases in our DFT code (94 atoms): 208 s on 8 vCPUs (AMD EPYC 9755).", "PBEsol single points in our DFT code, with a search for lower electronic states (94 atoms): 250 s on 8 vCPUs (AMD EPYC 9755).", "the phases, bands and saddle relaxed again in LDA, in our DFT code, with steps from PET-MAD (94 atoms): 1,921 s on 8 vCPUs (AMD EPYC 9755).", "tighter LDA relaxations of the phases in our DFT code (94 atoms): 309 s on 8 vCPUs (AMD EPYC 9755).", "LDA single points in our DFT code, with a search for lower electronic states (94 atoms): 167 s on 8 vCPUs (AMD EPYC 9755).", "HSE06 single points in our DFT code, with a search for lower electronic states, 2 runs (94 atoms): 14 to 77 s each on one H100.", "r²SCAN+rVV10 single points in our DFT code, with a search for lower electronic states and Berry phases (94 atoms): 2,777 s on 8 vCPUs (AMD EPYC 9755).", "r²SCAN single points in our DFT code, with a search for lower electronic states and Berry phases (94 atoms): 2,863 s on 8 vCPUs (AMD EPYC 9755).", "PBEsol single points in our DFT code, with a search for lower electronic states and Berry phases (94 atoms): 672 s on 8 vCPUs (AMD EPYC 9755).", "LDA single points in our DFT code, with a search for lower electronic states and Berry phases (94 atoms): 248 s on 8 vCPUs (AMD EPYC 9755)."]}